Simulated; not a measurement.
{"formula": "SrNiIr2Ga4", "space_group": "R-3m", "property": "plasma frequency and Fermi velocity", "method": {"name": "r²SCAN", "program": "The DFT code and BoltzTraP2 26.3.1", "known_error": "In our tests on 28 metals, its plasma frequencies missed the measured ones by 13% in the median and were mostly too high, most of all in the magnets Fe and FeSn, at 1.7 and 2.6 times the measured."}, "notes": ["BoltzTraP2 interpolated the bands from 438 irreducible k-points. The sums over the Fermi surface are at 300 K, without spin–orbit coupling. The plasma frequency is Drude's, unscreened. All electrons are taken to have one mean free path λ, which isn't calculated. Correlations that make electrons heavier are left out."], "structure": {"cell": {"a": 4.2, "c": 27.467}, "sites": [["Sr", "3a", 0, 0, 0], ["Ni", "3b", 0, 0, 0.5], ["Ir", "6c", 0, 0, 0.2272], ["Ga", "6c", 0, 0, 0.1345], ["Ga", "6c", 0, 0, 0.409]], "relaxed_in": "r²SCAN", "starting_structure": "a calculated one from the Alexandria database"}, "values": {"plasma_frequency_eV": 4.62, "rms_fermi_velocity_1e5_m_per_s": 6.03, "resistivity_times_mean_free_path_1e-16_ohm_m2": 16.2, "lowest_plasma_frequency_eV": 1.89, "highest_plasma_frequency_eV": 5.5, "resistivity_times_mean_free_path_along_best_axis_1e-16_ohm_m2": 12.2, "resistivity_times_mean_free_path_along_worst_axis_1e-16_ohm_m2": 48.2}, "ground_state": {"method": "r²SCAN", "program": "dft", "energy_above_hull_meV_per_atom": 72, "magnetic_order": "none"}, "notes_on_the_results": {"notes": ["The plasma frequency is 5.50 eV in the ab plane and 1.89 along c, with a root mean square of 4.62. On their own k-mesh, these sums have 0.39 states per eV and atom at the Fermi level.", "The resistivity times λ is 12.2 × 10⁻¹⁶ Ω m² in the ab plane and 48.2 along c, with a harmonic mean of 16.2."]}, "run_times": {"this_property": ["r²SCAN single point with band energies (8 atoms, 392 k-points, bands at 66 k-points): 15 s on 4 vCPUs (AMD EPYC).", "r²SCAN single point with band energies, 4 runs (8 atoms, 392 k-points): from 7 s (bands at 169 k-points) to 19 s (bands at 320 k-points) on 16 vCPUs (AMD EPYC), summing to 53 s.", "BoltzTraP2, band interpolation and Boltzmann transport, 3 runs (8 atoms, 5 bands): from 6 s (66 irreducible k-points) to 8 s (438 irreducible k-points) on 4 vCPUs (AMD EPYC), summing to 20 s.", "Together these used 16 vCPU-minutes."]}}